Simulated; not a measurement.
{"formula": "BaMgNiF6", "space_group": "P-31c", "property": "lattice thermal conductivity", "of": {"temperature_K": 300}, "method": {"name": "harmonic phonons by finite displacements in r²SCAN+U", "program": "Our DFT code for the forces and phonopy 4.13 for the interpolation, with our own scripts for the force constants and sums", "known_error": "In our tests of r²SCAN, 11 of 136 crystals with a measured structure had an imaginary mode, and in 7 crystals whose lowest mode was at 20i to 73i cm⁻¹, VASP's lay within 9 cm⁻¹ of it."}, "notes": ["The remaining notes are on the crystal's structure and ground state.", "In our tests on five chlorides and bromides, the gap in r²SCAN with a U was up to 1.5 eV too narrow. We have tested no fluoride, whose gap may be several eV too narrow.", "r²SCAN+U can choose the wrong magnetic order, or give one to a crystal that really has none."], "caution": "Some of these results are doubtful; see the notes after them.", "values": {"conductivity_W_per_m_K": null}, "structure": {"cell": {"a": 5.296, "c": 11.162}, "sites": [["Ba", "2b", 0, 0, 0], ["Mg", "2c", "1/3", "2/3", 0.25], ["Ni", "2d", "2/3", "1/3", 0.25], ["F", "12i", 0.0032, 0.3791, 0.1502]], "relaxed_in": "r²SCAN+U (U = 2.4 eV on Ni)", "starting_structure": "a calculated one from the Alexandria database"}, "ground_state": {"method": "r²SCAN+U", "program": "our DFT code", "energy_above_hull_meV_per_atom": 28, "magnetic_order": "ferromagnetic", "kind_of_order_is_decided_in_this_method": false}, "notes_on_the_results": {"notes": ["No conductivity was calculated, since the Boltzmann equation needs every phonon to be real.", "There are imaginary modes at 1 of the 4 wavevectors that were calculated. The lowest calculated mode is 14i cm⁻¹ at M. It has 45% of its kinetic energy on F, 40% on Ba and 11% on Ni, and moves the atoms mostly perpendicular to c. F moves furthest. So the crystal would probably distort at 0 K, unless zero-point motion prevents it. Heat can make such a structure stable, which harmonic phonons can't show.", "The remaining notes are on the crystal's structure and ground state.", "The magnetic order is undecided, since the lowest states are too close to rank with confidence."]}, "run_times": {"this_property": ["Our DFT code, r²SCAN+U single point (18 atoms, 72 k-points, spin-polarised): 20 s on 4 vCPUs (AMD EPYC).", "Our DFT code, r²SCAN+U single point, 47 runs (spin-polarised): from 21 s (18 atoms, 72 k-points) to 67 s (36 atoms, 36 k-points) on 16 vCPUs (AMD EPYC), summing to 35 min.", "Our DFT code, PBEsol+U single point, 2 runs (18 atoms, spin-polarised): 8 s (48 k-points) and 26 s (196 k-points) on 4 vCPUs (AMD EPYC).", "Our DFT code, PBEsol+U relaxation (18 atoms, 48 k-points, spin-polarised, 5 steps): 9 s on 16 vCPUs (AMD EPYC).", "Our DFT code, PBEsol+U single point with band energies, 2 runs (18 atoms, 196 k-points, spin-polarised): 13 s (bands at 37 k-points) and 15 s (bands at 34 k-points) on 16 vCPUs (AMD EPYC).", "Our DFT code, PBEsol+U DFPT permittivity and Born charges with their ground state (18 atoms, 48 k-points, further k-points of its own for the field's response, spin-polarised): 28 s on 16 vCPUs (AMD EPYC).", "phonopy, phonon spectrum and thermal properties from given force constants (18 atoms): 14 s on 4 vCPUs (Intel Xeon).", "phonopy, phonon density of states from given force constants (18 atoms): 6 s on 4 vCPUs (Intel Xeon).", "Together these used 9.8 vCPU-hours."]}}